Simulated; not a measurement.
{"formula": "Mg4CoSn", "space_group": "Immm", "property": "Bader charges", "method": {"name": "r²SCAN, with Bader's analysis of the density", "program": "our DFT code", "known_error": "In our tests on over 100 crystals, our DFT code's and VASP's mean charges of an element differed by 0.01 e in the median, and by about 0.3 e at most, in perchlorates, where our DFT code's match a calculation with all the electrons."}, "notes": ["A Bader charge is not an oxidation state: in a salt it's usually smaller, and in an alloy it also counts how the atoms share the space.", "Our own script averages the atoms' charges, and gives any maximum of the density on a bond between two like atoms of a non-metal or metalloid to those atoms.", "Electrons between the atoms, as in an electride, count as an atom's unless the density has a maximum there.", "The values leave out spin–orbit coupling.", "The remaining notes are on the crystal's structure and ground state.", "r²SCAN puts the magnetic metals Cr, Fe and Co too low in energy beside many of their compounds, so one that has been made can seem unstable, most of all where that element is among its competing phases.", "r²SCAN can give a metal moments that are too large, or that the real one lacks, and can choose the wrong order."], "values": {"mean_charges_e": {"Mg": 1.44, "Co": -2.87, "Sn": -2.9}, "mean_basin_volumes_Å3": {"Mg": 8.0, "Co": 35.5, "Sn": 55.7}}, "structure": {"cell": {"a": 4.887, "b": 7.438, "c": 13.58}, "sites": [["Mg", "4g", 0, 0.298, 0], ["Mg", "4i", 0, 0, 0.1744], ["Mg", "8l", 0, 0.2695, 0.3701], ["Co", "4e", 0.2558, 0, 0], ["Sn", "4j", 0.5, 0, 0.3159]], "relaxed_in": "r²SCAN", "starting_structure": "a calculated one from the Alexandria database"}, "ground_state": {"method": "r²SCAN", "program": "our DFT code", "energy_above_hull_meV_per_atom": 84, "magnetic_order": "ferromagnetic"}, "run_times": {"this_property": ["Our DFT code, r²SCAN single point with Bader charges (12 atoms, 432 k-points, spin-polarised): 41 s on 16 vCPUs (AMD EPYC)."]}}